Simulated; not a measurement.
{"formula": "Ni6RhPt5", "space_group": "Immm", "property": "Bader charges", "method": {"name": "r²SCAN, with Bader's analysis of the density", "program": "our DFT code", "known_error": "In our tests on over 100 crystals, our DFT code's and VASP's mean charges of an element differed by 0.01 e in the median, and by about 0.3 e at most, in perchlorates, where our DFT code's match a calculation with all the electrons."}, "notes": ["Sites are numbered by element in the order of the structure's list, and are given only where an element's atoms differ by 0.05 e or more.", "A Bader charge is not an oxidation state: in a salt it's usually smaller, and in an alloy it also counts how the atoms share the space.", "Our own script averages the atoms' charges, and gives any maximum of the density on a bond between two like atoms of a non-metal or metalloid to those atoms.", "Electrons between the atoms, as in an electride, count as an atom's unless the density has a maximum there.", "The values leave out spin–orbit coupling.", "The remaining notes are on the crystal's structure and ground state.", "The magnetic orders were compared without spin–orbit coupling, which is strong on Rh, and can change which is lowest.", "r²SCAN can give a metal moments that are too large, or that the real one lacks, and can choose the wrong order."], "structure": {"cell": {"a": 3.817, "b": 7.143, "c": 11.455}, "sites": [["Ni", "4g", 0, 0.2473, 0], ["Ni", "8l", 0, 0.2513, 0.3339], ["Rh", "2b", 0, 0.5, 0.5], ["Pt", "2c", 0.5, 0.5, 0], ["Pt", "4i", 0, 0, 0.1648], ["Pt", "4j", 0.5, 0, 0.3337]], "relaxed_in": "r²SCAN", "starting_structure": "a calculated one from the Alexandria database"}, "values": {"mean_charges_e": {"Ni": 0.4, "Rh": -0.08, "Pt": -0.46}, "charges_of_unlike_sites_e": {"Pt1": -0.42, "Pt2": -0.51, "Pt3": -0.44}, "mean_basin_volumes_Å3": {"Ni": 9.9, "Rh": 14.3, "Pt": 16.4}}, "ground_state": {"method": "r²SCAN", "program": "our DFT code", "energy_above_hull_meV_per_atom": 7, "magnetic_order": "ferromagnetic"}, "run_times": {"this_property": ["Our DFT code, r²SCAN single point with Bader charges (12 atoms, 540 k-points, spin-polarised): 81 s on 16 vCPUs (Intel Xeon)."]}}